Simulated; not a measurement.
{"material": "Pm-3m LaMg(100) on Pnma Cr₃C₂(001)", "family": "joints between two conductors", "design": {"substrate": "Cr3C2", "film": "LaMg", "fit": 1}, "method": "One abrupt interface between two stoichiometric slabs in vacuum, at 0 K, with the film strained to the substrate. Indices are on the axes of each space group's standard setting. Each crystal was relaxed beforehand in r²SCAN+rVV10 in VASP. The learned potential PET-MAD ranked its faces and endings, and with D3 chose the arrangement, and but for magnetic metals and some other magnets set the film's thinning and inner displacements and each slab's far face, which DFT holds as they are. r²SCAN+rVV10 in our DFT code (PAW, 480 eV, dipole correction) relaxed up to 6 Å on each side of the interface, and the same atoms of each slab alone, for up to three pairs of endings. The values are those of the pair with the highest work of separation less the cost of its two cuts, which is the potential's less what the bare slabs gain in DFT.", "check_against_measurements": {"summary": "The works were compared with published values for 30 pairs. The 6 pairs of solid elements, whose values rest on estimated surface energies, were 0.27 J/m² off (root mean square), but the 24 of a metal on a carbide, nitride or boride, mostly measured as liquid drops and then raised by 28% (the median by which the solid metals' calculated surface energies exceed their liquids' measured surface tensions), were 1.3 J/m² too high on average, and their differences hardly beat predicting none (1.15 against 1.26 J/m²). The work functions of 41 faces, nearly all of elements, were 0.31 eV off, and 0.11 eV too low on average. Works between other compounds, and the distance, are unchecked. About a fifth of the library was added after this comparison: most of its magnets, ordered alloys and semimetals, every crystal of over 24 atoms, and those with Pr, Nd or a noble gas.", "properties": {"work of separation": {"bar": "missed, with an error in a change of 1.18 J/m², against a bar of 0.45 and 1.44 for predicting no change", "least_change_taken_as_resolved": "1.45 J/m²"}, "contact potential": {"bar": "missed, with an error in a change of 0.41 eV, against a bar of 0.30 and 0.82 for predicting no change", "least_change_taken_as_resolved": "0.45 eV"}}}, "warnings": ["Cr₃C₂ is taken to have no magnetic order, and so has no spin here, whether or not r²SCAN would give it a moment.", "Nothing tests how far the two crystals would react in time, or whether this interface could be grown. Other faces, endings or oxygen contents can give very different values."], "substrate": {"formula": "Cr3C2", "space_group": "Pnma", "lattice_lengths_A": [5.432, 2.79, 11.383], "face": "(001)", "cells_in_the_ending": 1, "outer_planes_before_relaxing": "Cr, CrC at 0.4 Å, CrC at 1.8 Å, Cr at 2.2 Å", "on_the_relaxed_bare_face": "each element's outermost atom lies at a depth of 0.0 Å for Cr and 0.4 Å for C", "bare_work_function_eV": 4.78}, "film": {"formula": "LaMg", "space_group": "Pm-3m", "lattice_lengths_A": [3.963, 3.963, 3.963], "face": "(100)", "cells_in_the_ending": 1, "outer_planes_before_relaxing": "La, Mg at 2.0 Å", "on_the_relaxed_bare_face": "each element's outermost atom lies at a depth of 0.0 Å for La and 1.9 Å for Mg", "note": "The lattice lengths are the unstrained crystal's, and the bare levels the strained film's.", "bare_work_function_eV": 2.58}, "fit": "2 cells of LaMg(100) on 2 of Cr₃C₂(001), with [01-1] along [100], in 30.3 Å² and 52 atoms; the film is strained by −0.5% and −3.1% in the plane and +2.6% along its normal", "values": {"work_of_separation_J_per_m2": 2.72, "shortest_distance_across_A": 2.72, "contact_potential_eV": -2.21}, "standard_errors": {}, "definitions": {"work_of_separation_J_per_m2": "The energy to part the interface into two relaxed slabs, with the film still strained.", "shortest_distance_across_A": "The shortest distance between an atom of the substrate and one of the film.", "contact_potential_eV": "The film's work function less the substrate's, on the bare faces that join."}, "search": ["the learned potential PET-MAD, with D3's dispersion, relaxed 32 placings of 4 pairs of endings, and has a work of separation of 2.87 J/m² for this one", "Cr₃C₂ ends, before relaxing and in one cell of its face, in Cr, CrC at 0.4 Å, CrC at 1.8 Å, Cr at 2.2 Å", "LaMg ends, before relaxing and in one cell of its face, in La, Mg at 2.0 Å"], "other_endings": ["in the same DFT with Cr₃C₂ ending in CrC, CrC at 0.9 Å, Cr at 2.3 Å, CrC at 2.7 Å, which ranks 0.29 J/m² behind: contact potential −1.72 eV and work of separation 2.43 J/m², with a bare work function of 4.30 eV for Cr₃C₂ and La–C nearest across (its joined cell's furthest atom, of C, moved 0.39 Å)", "in the same DFT with LaMg ending in Mg, La at 2.0 Å, which ranks 0.40 J/m² behind: contact potential −1.33 eV and work of separation 2.32 J/m², with a bare work function of 3.46 eV for LaMg and Mg–C nearest across (its joined cell's furthest atom, of Mg, moved 0.73 Å; less sure, for a slab that may have changed form)"], "bonding": "shortest distance across 2.72 Å (La–Cr, the film's atom first); contacts within 1.17 times their covalent radii and 0.7 Å of both atoms' shortest: La–Cr 19.8 per nm² at 2.72–3.33 Å, La–C 6.6 per nm² at 2.74 Å", "structure": {"cell_A": [[0.0, 5.432, 0.0], [-5.58, 0.0, 0.0], [0.0, 0.0, 35.84]], "symbols": "C Cr Cr C Cr Cr C C Cr Cr C Cr Cr C Cr Cr C C Cr Cr C Cr Cr C Cr Cr C C Cr Cr C Cr Cr C Cr Cr C C Cr Cr Mg La Mg La Mg La Mg La Mg La Mg La", "substrate_atoms": 40, "positions_from_the_learned_potential_A": [[-0.7, 3.15, 6.78], [-2.1, 1.8, 6.94], [-2.1, 4.4, 7.32], [-0.7, 0.46, 7.51], [-0.7, 2.8, 8.87], [-2.1, 0.76, 9.08], [-2.09, 4.19, 9.31], [-0.7, 1.32, 10.44], [-0.7, 4.73, 10.66], [-2.09, 2.66, 11.04], [-2.09, 4.88, 12.19], [-0.7, 1.01, 12.47], [-0.7, 3.71, 13.0], [-2.09, 2.15, 13.3], [-2.09, 5.4, 14.41], [-0.7, 2.04, 14.86], [-0.7, 4.07, 15.01], [-2.12, 1.43, 16.19], [-2.07, 3.49, 16.28], [-0.7, 0.11, 16.53], [-3.49, 3.15, 6.78], [-4.89, 1.8, 6.94], [-4.88, 4.4, 7.32], [-3.49, 0.46, 7.51], [-3.49, 2.8, 8.87], [-4.89, 0.76, 9.08], [-4.88, 4.19, 9.31], [-3.49, 1.32, 10.44], [-3.49, 4.73, 10.66], [-4.88, 2.66, 11.04], [-4.88, 4.88, 12.19], [-3.49, 1.02, 12.47], [-3.49, 3.7, 13.0], [-4.88, 2.15, 13.3], [-4.88, 5.4, 14.41], [-3.49, 2.04, 14.89], [-3.49, 4.03, 15.0], [-4.86, 1.43, 16.19], [-4.9, 3.49, 16.28], [-3.49, 5.37, 16.56], [-3.48, 4.8, 29.06], [-0.69, 4.8, 27.02], [-3.48, 4.8, 24.98], [-0.69, 4.81, 23.0], [-3.48, 4.78, 20.95], [-0.7, 4.76, 18.99], [-0.69, 2.08, 29.06], [-3.48, 2.08, 27.02], [-0.69, 2.09, 24.98], [-3.48, 2.08, 22.97], [-0.69, 2.11, 20.99], [-3.48, 2.09, 18.5]], "relaxed_positions_A": [[-0.7, 3.15, 6.78], [-2.1, 1.8, 6.94], [-2.1, 4.4, 7.32], [-0.7, 0.46, 7.51], [-0.7, 2.8, 8.87], [-2.1, 0.76, 9.08], [-2.09, 4.19, 9.31], [-0.7, 1.32, 10.44], [-0.7, 4.73, 10.66], [-2.09, 2.66, 11.04], [-2.1, 4.89, 12.19], [-0.7, 1.02, 12.47], [-0.7, 3.73, 12.99], [-2.09, 2.17, 13.3], [-2.1, 5.44, 14.41], [-0.7, 2.08, 14.84], [-0.7, 4.09, 14.99], [-2.12, 1.4, 16.15], [-2.06, 3.5, 16.28], [-0.7, 0.13, 16.51], [-3.49, 3.15, 6.78], [-4.89, 1.8, 6.94], [-4.88, 4.4, 7.32], [-3.49, 0.46, 7.51], [-3.49, 2.8, 8.87], [-4.89, 0.76, 9.08], [-4.88, 4.19, 9.31], [-3.49, 1.32, 10.44], [-3.49, 4.73, 10.66], [-4.88, 2.66, 11.04], [-4.88, 4.89, 12.19], [-3.49, 1.02, 12.46], [-3.49, 3.73, 13.0], [-4.88, 2.17, 13.3], [-4.88, 5.44, 14.41], [-3.49, 2.07, 14.87], [-3.49, 4.06, 15.0], [-4.86, 1.4, 16.15], [-4.91, 3.5, 16.29], [-3.49, 5.4, 16.51], [-3.48, 4.69, 29.13], [-0.7, 4.69, 27.09], [-3.49, 4.7, 25.04], [-0.7, 4.69, 23.1], [-3.49, 4.74, 21.02], [-0.7, 4.68, 19.08], [-0.69, 1.98, 29.13], [-3.49, 1.98, 27.09], [-0.7, 1.98, 25.04], [-3.49, 1.98, 23.02], [-0.7, 1.97, 21.06], [-3.49, 2.05, 18.43]], "largest_force_eV_per_A": 0.042}, "run_times": ["structure search with the learned potential PET-MAD and D3 (52 atoms): 99 s on 16 vCPUs (AMD EPYC).", "r²SCAN+rVV10 relaxation of a slab in our DFT code, 4 runs (40 to 52 atoms): 58 to 347 s each on 16 vCPUs (Intel Xeon).", "r²SCAN+rVV10 single point of a slab in our DFT code, 4 runs (40 to 52 atoms): 41 to 152 s each on 16 vCPUs (Intel Xeon).", "r²SCAN+rVV10 relaxation of a slab in our DFT code, 3 runs (12 to 52 atoms): 49 to 1,385 s each on 16 vCPUs (Intel Xeon).", "r²SCAN+rVV10 single point of a slab in our DFT code, 3 runs (12 to 52 atoms): 39 to 330 s each on 16 vCPUs (Intel Xeon)."]}